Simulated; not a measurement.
{"formula": "In4BiTe2", "space_group": "I4_1/amd", "property": "Bader charges", "method": {"name": "r²SCAN+rVV10, with Bader's analysis of the density", "program": "our DFT code", "known_error": "In our tests on over 100 crystals, our DFT code's and VASP's mean charges of an element differed by 0.01 e in the median, and by about 0.3 e at most, in perchlorates, where our DFT code's match a calculation with all the electrons."}, "notes": ["A Bader charge is not an oxidation state: in a salt it's usually smaller, and in an alloy it also counts how the atoms share the space.", "Our own script averages the atoms' charges, and gives any maximum of the density on a bond between two like atoms of a non-metal or metalloid to those atoms.", "Electrons between the atoms, as in an electride, count as an atom's unless the density has a maximum there.", "The values leave out spin–orbit coupling."], "structure": {"origin_choice": 2, "cell": {"a": 9.704, "c": 9.618}, "sites": [["In", "16h", 0, 0.0661, 0.1787], ["Bi", "4a", 0, 0.75, 0.125], ["Te", "8d", 0, 0, 0.5]], "relaxed_in": "r²SCAN+rVV10", "starting_structure": "a calculated one from the Alexandria database"}, "values": {"mean_charges_e": {"In": 0.45, "Bi": -0.33, "Te": -0.73}, "mean_basin_volumes_Å3": {"In": 28.4, "Bi": 35.5, "Te": 38.6}}, "ground_state": {"method": "r²SCAN+rVV10", "program": "our DFT code", "energy_above_hull_meV_per_atom": 124, "magnetic_order": "none"}, "run_times": {"this_property": ["Our DFT code, r²SCAN+rVV10 single point with Bader charges (14 atoms, 192 k-points): 22 s on 16 vCPUs (AMD EPYC)."]}}